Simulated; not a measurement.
{"formula": "Cd2P6O17", "space_group": "P2_1/c", "property": "point defect", "of": {"defect": "F on O's site", "site": ["O", "4e", 0.2654, 0.0113, 0.3423]}, "method": {"name": "HSE06 supercell at one k-point, with the atoms held where r²SCAN left them after a search in PBEsol, and corrected for its size", "program": "VASP 6.6.1, with our DFT code for the band gap and the permittivities, and pydefect 0.10.1 for the correction"}, "notes": ["Only the nearest neighbours are listed, so longer bonds may be left out.", "The remaining notes are on the crystal's structure and ground state.", "The gap in r²SCAN is typically 20 to 30% too narrow, by our tests."], "caution": "Some of these results are doubtful; see the notes after them.", "structure": {"cell": {"a": 5.518, "b": 18.145, "c": 7.64, "beta": 111.66}, "sites": [["Cd", "4e", 0.4042, 0.0722, 0.6421], ["P", "4e", 0.0064, 0.0299, 0.1948], ["P", "4e", 0.2123, 0.6773, 0.0269], ["P", "4e", 0.2354, 0.6689, 0.4216], ["O", "2a", 0, 0, 0], ["O", "4e", 0.0115, 0.1178, 0.1578], ["O", "4e", 0.0136, 0.1275, 0.5345], ["O", "4e", 0.1019, 0.7402, 0.4605], ["O", "4e", 0.2392, 0.5117, 0.279], ["O", "4e", 0.2654, 0.0113, 0.3423], ["O", "4e", 0.3228, 0.6875, 0.2538], ["O", "4e", 0.442, 0.6651, 0.9751], ["O", "4e", 0.4503, 0.6396, 0.5841]], "relaxed_in": "r²SCAN", "starting_structure": "a measured one from the Crystallography Open Database"}, "values": {"host_band_gap_eV": 6.45, "stable_charges": [1, -1], "transition_levels": [{"charges": "+1/-1", "above_valence_band_eV": 4.28, "below_conduction_band_eV": 2.17}]}, "ground_state": {"method": "r²SCAN", "program": "our DFT code", "energy_above_hull_meV_per_atom": 2, "magnetic_order": "none"}, "notes_on_the_results": {"notes": ["By its imaginary polar vibration the perfect crystal would distort at 0 K, and these numbers are for the undistorted form.", "Charges from +1 to −1 were calculated, in a supercell of 150 atoms whose images lie 10.9 Å apart. There, at one mean-value k-point, away from Γ, VASP relaxed 13 defect structures with PBEsol, and then, with r²SCAN, the best at each charge that the defect held. A relaxation stops, often at its first step in the second functional, once it is predicted to gain under 4 meV more in the first or 8 meV in the second, and that gain is counted. One that runs out of steps may have up to 50 meV left. The size correction (after Kumagai and Oba) uses a static permittivity taken as 4.6 to 8.6 by axis. In our DFT code's perturbation theory with r²SCAN a polar vibration is imaginary, at 31i cm⁻¹, so the crystal has no static permittivity of its own, and that vibration is taken as real and very soft. Of three sites it is on the one that is lowest at a charge of +1, by 0.01 and 1.16 eV in PBEsol. Its other charges were started only there, and on another site its levels may differ. Of the nine sites that O has, only three were calculated.", "VASP then ran HSE06 on three of the defect's structures and on the perfect cell, with the atoms held. Those are the states that were stable in r²SCAN or might become so, and the hybrid hasn't tested any other charge. The valence-band top is the perfect cell's highest level, moved by r²SCAN's step from its k-point to the true top, and the gap of 6.4 eV is HSE06's by our DFT code.", "As the Fermi level rises through the gap, the defect's charge goes from +1 to −1. (+1/−1) lies 4.28 eV above the valence-band top and 2.17 eV below the conduction-band bottom. It takes more than one electron at once (negative U), and there the charge 0 lies 1.25 eV higher.", "Counting from the valence-band top, the study from r²SCAN's energies, in the same gap, has (+1/−1) at 4.18 eV.", "At a charge of +1, it has 1 P at 1.55 Å, where O had 1 P at 1.50 Å. At a charge of −1, it has 2 Cd at 2.15 to 2.18 Å, where O had 1 P at 1.50 Å and 1 Cd at 2.34 Å (of which 1 P is now 3.31 Å away), and lies 0.3 Å off the site, and one P atom has moved 1.6 Å away from the defect's site.", "HSE06 often makes so wide a gap too narrow, by a few tenths of an eV or, in the widest, by over 2 eV, so levels may lie further from one edge or both than is given, and one just inside the true gap may be missed."], "on_the_method": {"known_error": "Twenty donors' levels were 0.13 eV from measured ones on average, but the eight deeper than 0.1 eV were 0.3 off and the worst 1.2."}}, "run_times": {"this_property": ["Our DFT code, r²SCAN single point (50 atoms, 16 k-points): 8 s on 16 vCPUs (AMD EPYC).", "Our DFT code, HSE06 single point with band energies (50 atoms, 10 k-points, bands at 3 k-points): 4.5 min on 32 vCPUs (Intel Xeon).", "Our DFT code, r²SCAN single point with band energies (50 atoms, 24 k-points, bands at 4 k-points): 15 s on 16 vCPUs (AMD EPYC).", "Our DFT code, r²SCAN DFPT Γ-point phonons, permittivity and Born charges with their ground state (50 atoms, 16 k-points, further k-points of its own for the field's response): 6.1 min on 16 vCPUs (Intel Xeon).", "pydefect, finite-size charge corrections, 14 runs: 2 to 5 s each on 4 vCPUs (AMD EPYC), summing to 43 s.", "Its runs, timed or not, include those on the perfect crystal, and the semilocal search for the defect's structures."]}}